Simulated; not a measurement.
{"property": "hyperfine couplings of a paramagnetic defect, as ESR and ENDOR would see them", "host": "α-quartz SiO₂", "formula": "SiO2", "defect": "an interstitial F next to an interstitial H", "symbol": "F_i–H_i", "charge": -1, "spin_S": "1/2", "method": "Every coupling is calculated by DFT, and not measured, in the plane-wave PAW program VASP 6.6.1 (a patched build), with the tensors as in Szász, Hornos, Marsman and Gali (Phys. Rev. B 88, 075202). Each is under its method's name: the screened hybrid HSE06; DD-PBE0, an unscreened hybrid with a share of 1/ε∞ = 0.417 of exact exchange (with ε∞ from r²SCAN in our DFT code); the meta-GGA r²SCAN; or the GGA PBEsol. With less exact exchange a trapped carrier tends to spread further. The cell has 144 sites, on r²SCAN's lattice from our DFT code, with the Γ point alone, a cutoff of 400 eV and the PAW files F, H, O and Si_GW. The starting structure and the spin came from an earlier search over sites, shapes and spins, in r²SCAN and HSE06 in our DFT code. HSE06 relaxed it at that spin, aiming at forces under 0.05 eV/Å. Each method was then made self-consistent at that one structure and spin, from HSE06's orbitals. The contact term includes VASP's perturbative term for the core's polarisation at F and O, which VASP finds with a GGA's potential in every method. It leaves out the frozen core's polarisation at Si. The calculation is scalar-relativistic, with no spin–orbit coupling, and so has no g shift and no orbital term. It has no vibrations either. Nuclear spins, moments and abundances are from EasySpin's table, after Stone (IAEA INDC(NDS)-0658 and 0650).", "lab_check": "For nuclei other than transition-metal guests' own, the method passed its check against 73 measured couplings of 45 centres: HSE06's median error in a coupling's size was 7%, with 65 within 30%. DD-PBE0's was 7%, r²SCAN's 10% and PBEsol's 19%. HSE06's median error in 16 measured quadrupole couplings' sizes was 8%, and 58 of 71 centres had the point group of their source's model. Signs weren't checked, and many of the measured values were read from abstracts or from others' tables. Another 8 measured centres have no finished calculation.", "known_error": "In tests in HSE06 on a few centres, the largest coupling of the atom with the most spin changed by up to 7% in a cell twice as large (5 centres, in SiC, AlN, Si₃N₄ and HfO₂), by up to 3% with a higher cutoff and finer grids (9 centres), and by under 1% when relaxed further (10). In the first two of those tests, weaker couplings changed by up to 11% and 6%. All of those were at the Γ point. For five more centres in smaller cells of InGaZnO₄, In₂O₃ and ZnO, three of them at a mean-value point, the higher cutoff and finer grids changed none by over 4%. In narrower gaps the spin reaches further, and the errors are larger: for Se⁺ in Si, in PBEsol, 512 sites on a mesh changed the nearest Si's coupling by about 20%, and a weaker one by over a factor of two. Each PAW file was tested on a few small radicals or free ions, against all-electron X2C in PySCF in the same functional, with the coupling's operator by our own code. Each isotope below has VASP's error in a for the worst test with s-like spin, and for the worst with pure p or d spin, whose a comes from polarisation alone, where there was such a test. Those errors are percentages of the all-electron HSE06 value, and a positive one lies on the side away from zero. With p or d spin, much of r²SCAN's and PBEsol's difference from HSE06 in a is this error in the core's treatment, so b and the atoms' spins compare the functionals more fairly. The field gradients weren't tested in that way. Quadrupole couplings of B, Zn, Ga, Ge and In may be somewhat off. Searching 61 defects again, with three times the random moves, found a lower state at 7 of their 183 stable charges (4%).", "definitions": "Couplings are for H = S·A·I, with the state's whole spin S, and include the sign of the isotope's magnetic moment. The isotropic part a is the contact term. The axial part b is half of the dipolar principal value of largest size, so an axial tensor has a + 2b along its axis and a − b across it. At g = 2, 28.0 MHz splits a line by 1 mT. Vzz is the electric field gradient's principal value of largest size, and η is |Vxx − Vyy|/|Vzz|. In the methods other than HSE06, b and Vzz are from the principal values whose axes lie nearest to HSE06's. An atom's spin is the net spin, in electrons, of all the space that is nearer to it than to any other atom, so a vacancy's is shared among its neighbours. The parts by angular momentum are those within its PAW sphere, which misses much of a diffuse orbital and can take in some of a neighbour's. Places are in Å from the defect's middle. They and the axes are in the Cartesian frame of the primitive cell below. A small v is a vacancy.", "notes": ["In the search this charge was never the lowest, at any Fermi level in the gap, so it would be seen only out of equilibrium, as after light or irradiation."], "structure_in_HSE06": {"in_words": "One H lies between the sites, with 1 Si at 2.18 Å, 5 O at 2.29 to 2.57 Å and 1 F at 2.55 Å. One F lies between the sites, with 1 Si at 1.70 Å. Those two atoms are 2.55 Å apart.", "atoms_as_element_x_y_z_spin": ["H 0.13 1.08 0.67 0.81", "F -0.13 -1.08 -0.67 0.01", "Si -1.47 -0.19 -0.12 0.00"]}, "spin_on_all_atoms_by_element": {"HSE06": {"F": 0.01, "H": 0.81, "O": 0.17, "Si": 0.0}, "DD-PBE0": {"F": 0.01, "H": 0.83, "O": 0.16, "Si": 0.0}, "r²SCAN": {"F": 0.01, "H": 0.8, "O": 0.19, "Si": 0.0}, "PBEsol": {"F": 0.01, "H": 0.77, "O": 0.21, "Si": 0.01}}, "isotopes": {"¹H": {"I": "1/2", "γ/2π_MHz/T": 42.577, "natural_abundance_percent": 99.9885, "tests_on_radicals": {"with s-like spin": {"all_electron_a_in_HSE06_MHz": 1440, "VASP's_error_percent": {"HSE06": 0, "r²SCAN": 1, "PBEsol": 0}}}}, "¹⁹F": {"I": "1/2", "γ/2π_MHz/T": 40.078, "natural_abundance_percent": 100.0, "tests_on_radicals": {"with s-like spin": {"all_electron_a_in_HSE06_MHz": 999, "VASP's_error_percent": {"HSE06": -1, "r²SCAN": 7, "PBEsol": 0}}, "with pure p spin": {"all_electron_a_in_HSE06_MHz": 153, "VASP's_error_percent": {"HSE06": 32, "r²SCAN": 205, "PBEsol": 59}}, "VASP's_error_in_b_in_HSE06_percent": 1}}, "¹⁷O": {"I": "5/2", "γ/2π_MHz/T": -5.774, "Q_barn": -0.0256, "natural_abundance_percent": 0.038, "tests_on_radicals": {"with s-like spin": {"all_electron_a_in_HSE06_MHz": -275, "VASP's_error_percent": {"HSE06": 3, "r²SCAN": 15, "PBEsol": 6}}, "with pure p spin": {"all_electron_a_in_HSE06_MHz": -58.8, "VASP's_error_percent": {"HSE06": 5, "r²SCAN": 69, "PBEsol": 19}}, "VASP's_error_in_b_in_HSE06_percent": 2}}, "²⁹Si": {"I": "1/2", "γ/2π_MHz/T": -8.465, "natural_abundance_percent": 4.6832, "tests_on_radicals": {"with s-like spin": {"all_electron_a_in_HSE06_MHz": -416, "VASP's_error_percent": {"HSE06": 1, "r²SCAN": -5, "PBEsol": 2}}, "with pure p spin": {"all_electron_a_in_HSE06_MHz": -145, "VASP's_error_percent": {"HSE06": 3, "r²SCAN": -15, "PBEsol": 8}}, "VASP's_error_in_b_in_HSE06_percent": -1}}}, "about_the_shells": "No symmetry was imposed on the runs. The approximate point group has those of the crystal's operations that keep the nearby atoms within 0.07 Å (0.2 Å in a flexible network, if its bonds match), and the main spins and their couplings within 15%, in HSE06 or on a mesh if one was run. Spins and tensors are averaged over it, since the supercell and its k-point often have less symmetry than the defect. Where they split like nuclei by more than that, the group found is too low. A shell is the nuclei of one element that lie about as far from the defect's middle and whose principal values match within about 5% of the largest, by symmetry or by chance. Its values are their mean, and its place, neighbours and axis are those of one of them. Only the defect's own atoms, those with the most spin and the most strongly coupled are given, and none that lies nearly as close to the defect's image in the next cell. The values are for one frozen structure, whose spin can be gathered on fewer atoms than ESR finds. A real centre that hops or tunnels between like distortions shows their average, and one on another of the host's sites may differ.", "approximate_point_group": "C1", "shells": [{"nucleus": "¹H", "count": 1, "role": "the defect's own and the one with the most spin in HSE06", "place_Å": "0.13 1.08 0.67", "neighbours": "1 Si at 2.18 Å and 3 O at 2.29 to 2.43 Å", "spin_on_each_atom": {"HSE06": 0.814, "DD-PBE0": 0.827, "r²SCAN": 0.795, "PBEsol": 0.769}, "spin_in_its_sphere_in_HSE06": {"s": 0.375, "p": 0.001}, "isotropic_a_MHz": {"HSE06": 1405, "DD-PBE0": 1420, "r²SCAN": 1397, "PBEsol": 1288}, "axial_b_MHz": {"HSE06": 3.17, "DD-PBE0": 3.23, "r²SCAN": 3.18, "PBEsol": 3.16}, "principal_values_in_HSE06_MHz": [1411, 1402, 1401]}, {"nucleus": "¹⁹F", "count": 1, "role": "the defect's own", "place_Å": "-0.13 -1.08 -0.67", "from_the_nearest_atom_with_the_most_spin_Å": 2.55, "neighbours": "1 Si at 1.70 Å", "spin_on_each_atom": {"HSE06": 0.009, "DD-PBE0": 0.008, "r²SCAN": 0.01, "PBEsol": 0.012}, "spin_in_its_sphere_in_HSE06": {"p": 0.008}, "isotropic_a_MHz": {"HSE06": 10.2, "DD-PBE0": 12.8, "r²SCAN": 13.2, "PBEsol": 7.33}, "core's_part_of_a_in_HSE06_MHz": -12.2, "axial_b_MHz": {"HSE06": 21.4, "DD-PBE0": 20.0, "r²SCAN": 23.4, "PBEsol": 23.9}, "principal_values_in_HSE06_MHz": [53.0, -11.6, -10.9], "axis_of_b_in_HSE06": "0.29 0.83 0.47"}, {"nucleus": "¹⁷O", "count": 1, "place_Å": "-1.05 -0.74 1.43", "from_the_nearest_atom_with_the_most_spin_Å": 2.29, "neighbours": "2 Si at 1.60 to 1.70 Å", "spin_on_each_atom": {"HSE06": 0.046, "DD-PBE0": 0.043, "r²SCAN": 0.052, "PBEsol": 0.054}, "spin_in_its_sphere_in_HSE06": {"s": 0.004, "p": 0.038}, "isotropic_a_MHz": {"HSE06": -31.0, "DD-PBE0": -32.7, "r²SCAN": -34.9, "PBEsol": -29.2}, "core's_part_of_a_in_HSE06_MHz": 6.21, "axial_b_MHz": {"HSE06": -8.41, "DD-PBE0": -8.1, "r²SCAN": -9.6, "PBEsol": -9.25}, "principal_values_in_HSE06_MHz": [-47.8, -22.6, -22.5], "axis_of_b_in_HSE06": "0.62 0.74 -0.26", "quadrupole_coupling_eQVzz/h_MHz": {"HSE06": -4.97, "DD-PBE0": -5.08, "r²SCAN": -4.73, "PBEsol": -4.63}, "η_in_HSE06": 0.36}, {"nucleus": "¹⁷O", "count": 1, "place_Å": "2.44 1.11 0.62", "from_the_nearest_atom_with_the_most_spin_Å": 2.31, "neighbours": "2 Si at 1.61 Å", "spin_on_each_atom": {"HSE06": 0.026, "DD-PBE0": 0.025, "r²SCAN": 0.029, "PBEsol": 0.03}, "spin_in_its_sphere_in_HSE06": {"s": 0.003, "p": 0.019}, "isotropic_a_MHz": {"HSE06": -29.8, "DD-PBE0": -29.9, "r²SCAN": -34.4, "PBEsol": -31.1}, "core's_part_of_a_in_HSE06_MHz": 2.89, "axial_b_MHz": {"HSE06": -4.49, "DD-PBE0": -4.4, "r²SCAN": -5.1, "PBEsol": -4.81}, "principal_values_in_HSE06_MHz": [-38.8, -25.4, -25.3], "axis_of_b_in_HSE06": "0.99 0.08 0.08", "quadrupole_coupling_eQVzz/h_MHz": {"HSE06": -5.54, "DD-PBE0": -5.64, "r²SCAN": -5.28, "PBEsol": -5.23}, "η_in_HSE06": 0.15}, {"nucleus": "¹⁷O", "count": 1, "place_Å": "-1.13 0.85 -1.40", "from_the_nearest_atom_with_the_most_spin_Å": 2.43, "neighbours": "2 Si at 1.57 to 1.68 Å", "spin_on_each_atom": {"HSE06": 0.042, "DD-PBE0": 0.04, "r²SCAN": 0.046, "PBEsol": 0.049}, "spin_in_its_sphere_in_HSE06": {"s": 0.001, "p": 0.037}, "isotropic_a_MHz": {"HSE06": -6.9, "DD-PBE0": -8.76, "r²SCAN": -8.55, "PBEsol": -4.64}, "core's_part_of_a_in_HSE06_MHz": 6.35, "axial_b_MHz": {"HSE06": -7.99, "DD-PBE0": -7.75, "r²SCAN": -8.92, "PBEsol": -8.59}, "principal_values_in_HSE06_MHz": [-22.9, 1.14, 1.06], "axis_of_b_in_HSE06": "0.58 0.08 0.81", "quadrupole_coupling_eQVzz/h_MHz": {"HSE06": -5.29, "DD-PBE0": -5.39, "r²SCAN": -5.05, "PBEsol": -4.97}, "η_in_HSE06": 0.73}, {"nucleus": "²⁹Si", "count": 1, "place_Å": "-1.47 -0.19 -0.12", "from_the_nearest_atom_with_the_most_spin_Å": 2.18, "neighbours": "4 O at 1.66 to 1.72 Å and 1 F at 1.70 Å", "spin_on_each_atom": {"HSE06": 0.002, "DD-PBE0": 0.002, "r²SCAN": 0.0, "PBEsol": 0.004}, "spin_in_its_sphere_in_HSE06": {"s": -0.002, "p": -0.002, "d": 0.002}, "isotropic_a_MHz": {"HSE06": 17.8, "DD-PBE0": 18.6, "r²SCAN": 17.5, "PBEsol": 13.9}, "axial_b_MHz": {"HSE06": -0.92, "DD-PBE0": -0.95, "r²SCAN": -0.7, "PBEsol": -1.06}, "principal_values_in_HSE06_MHz": [18.7, 18.7, 15.9], "axis_of_b_in_HSE06": "0.75 0.48 0.45"}, {"nucleus": "¹⁷O", "count": 1, "place_Å": "-0.20 3.21 -0.73", "from_the_nearest_atom_with_the_most_spin_Å": 2.57, "neighbours": "2 Si at 1.60 to 1.62 Å", "spin_on_each_atom": {"HSE06": 0.013, "DD-PBE0": 0.012, "r²SCAN": 0.014, "PBEsol": 0.015}, "spin_in_its_sphere_in_HSE06": {"s": 0.001, "p": 0.01}, "isotropic_a_MHz": {"HSE06": -6.08, "DD-PBE0": -6.45, "r²SCAN": -7.17, "PBEsol": -5.83}, "core's_part_of_a_in_HSE06_MHz": 1.67, "axial_b_MHz": {"HSE06": -2.51, "DD-PBE0": -2.48, "r²SCAN": -2.83, "PBEsol": -2.61}, "principal_values_in_HSE06_MHz": [-11.1, -3.59, -3.54], "axis_of_b_in_HSE06": "-0.18 0.77 -0.62", "quadrupole_coupling_eQVzz/h_MHz": {"HSE06": -5.25, "DD-PBE0": -5.34, "r²SCAN": -5.01, "PBEsol": -4.97}, "η_in_HSE06": 0.11}, {"nucleus": "¹⁷O", "count": 1, "place_Å": "-1.20 2.45 2.39", "from_the_nearest_atom_with_the_most_spin_Å": 2.57, "neighbours": "2 Si at 1.60 to 1.62 Å", "spin_on_each_atom": {"HSE06": 0.012, "DD-PBE0": 0.012, "r²SCAN": 0.013, "PBEsol": 0.014}, "spin_in_its_sphere_in_HSE06": {"s": 0.001, "p": 0.009}, "isotropic_a_MHz": {"HSE06": -5.95, "DD-PBE0": -6.32, "r²SCAN": -7.06, "PBEsol": -5.64}, "core's_part_of_a_in_HSE06_MHz": 1.6, "axial_b_MHz": {"HSE06": -2.42, "DD-PBE0": -2.38, "r²SCAN": -2.71, "PBEsol": -2.52}, "principal_values_in_HSE06_MHz": [-10.8, -3.58, -3.49], "axis_of_b_in_HSE06": "-0.55 0.48 0.68", "quadrupole_coupling_eQVzz/h_MHz": {"HSE06": -5.34, "DD-PBE0": -5.42, "r²SCAN": -5.1, "PBEsol": -5.06}, "η_in_HSE06": 0.25}], "agreement_between_methods": {"about": "Each is against HSE06. The overlap is 1 − Σ|s − s′|/Σ(|s| + |s′|) over all atoms, and is 1 where their spins are the same. The counts and the mean are over the shells above that have a principal value of 5 MHz or more in HSE06, and the mean is of the changes' sizes, in the principal value whose axis lies nearest to that of HSE06's largest.", "DD-PBE0": {"overlap_of_the_atoms'_spins": 0.99, "shells_with_the_same_sign_of_a": "8 of 8", "same_strongest_shell": true, "mean_change_in_the_largest_principal_value_percent": 3}, "r²SCAN": {"overlap_of_the_atoms'_spins": 0.98, "shells_with_the_same_sign_of_a": "8 of 8", "same_strongest_shell": true, "mean_change_in_the_largest_principal_value_percent": 11}, "PBEsol": {"overlap_of_the_atoms'_spins": 0.96, "shells_with_the_same_sign_of_a": "8 of 8", "same_strongest_shell": true, "mean_change_in_the_largest_principal_value_percent": 5}}, "host_crystal": {"space_group": "P3_221", "primitive_cell_Å": ["4.9192 0.0000 0.0000", "-2.4596 4.2602 0.0000", "0.0000 0.0000 5.4160"], "supercell_matrix": [[-2, 1, 0], [-2, -3, 0], [2, 1, 2]], "nearest_image_Å": 13}, "run_times": ["a rough start in PBEsol or PBEsol+U, an HSE06 relaxation, and the couplings in HSE06 and then in the three other methods, in VASP (146 atoms): 4,431 s on 16 vCPUs (AMD EPYC)."]}